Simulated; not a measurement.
{"formula": "KCaBr3", "space_group": "Pnma", "property": "effective masses", "method": {"name": "r²SCAN+rVV10 without spin–orbit coupling or phonons, as the bare bands' conductivity masses, averaged over each edge's carriers at 300 K", "program": "The DFT code and BoltzTraP2 26.3.1", "known_error": "We have no test on bands as narrow as its holes', whose masses depend strongly on the functional, and whose real carriers often hop as small polarons, while in our tests the electrons' masses of 12 semiconductors were 8% off HSE06's."}, "notes": ["A carrier's mass is the harmonic mean over directions.", "The distance to the next band is the least at one k-point, among the states within 0.1 eV of the edge.", "The remaining notes are on the crystal's structure and ground state.", "The gap of a halide in r²SCAN+rVV10 is typically 25 to 35% too narrow, by our tests."], "caution": "Some of these results are doubtful; see the notes after them.", "structure": {"cell": {"a": 8.004, "b": 10.889, "c": 7.442}, "sites": [["K", "4c", 0.086, 0.25, 0.4676], ["Ca", "4a", 0, 0, 0], ["Br", "4c", 0.4703, 0.25, 0.6145], ["Br", "8d", 0.1927, 0.5562, 0.6842]], "relaxed_in": "r²SCAN+rVV10", "starting_structure": "a calculated one from the Materials Cloud three-dimensional crystals database, as copied in the data set Massive Atomic Diversity"}, "values": {"electron_mass_mₑ": 0.37, "electron_masses_by_direction_mₑ": {"along a": 0.33, "along b": 0.39, "along c": 0.4}, "electron_density_of_states_mass_mₑ": 0.36, "effective_density_of_conduction_states_at_300_K_per_cm3": 5.4e+18, "conduction_bottom_at": "Γ", "distance_to_the_next_conduction_band_eV": 0.27, "hole_mass_mₑ": 3.9, "hole_masses_by_direction_mₑ": {"along b": 2.7, "along c": 4.5, "along a": 5.6}, "hole_density_of_states_mass_mₑ": 4.1, "effective_density_of_valence_states_at_300_K_per_cm3": 2.1e+20, "valence_top_at": "Γ", "distance_to_the_next_valence_band_eV": 0.0}, "ground_state": {"method": "r²SCAN+rVV10", "program": "dft", "energy_above_hull_meV_per_atom": 9, "magnetic_order": "none"}, "notes_on_the_results": {"notes": ["A check of the slopes at some points suggests that the interpolation makes the holes about 11% too heavy.", "The remaining notes are on the crystal's structure and ground state.", "The crystal lies 9 meV per atom above another structure of this formula, one from the Materials Project in space group Cmcm."]}, "run_times": {"this_property": ["r²SCAN+rVV10 single point with band energies, 6 runs (20 atoms, 3×3×3 k-mesh): from 9 s (bands at 24 k-points) to 46 s (bands at 135 k-points) on 16 vCPUs, summing to 2.9 min.", "BoltzTraP2, band interpolation and Boltzmann transport (20 atoms, 18 bands, 303 irreducible k-points): 10 s on 4 vCPUs (Intel Xeon).", "Together these used 47 vCPU-minutes."]}}